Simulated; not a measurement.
{"formula": "CaLa2B10O19", "space_group": "C2", "property": "electric field gradients and quadrupole couplings", "method": {"name": "r²SCAN", "program": "dft", "known_error": "In our tests on 74 crystals, 83 quadrupole couplings of various elements lay typically 10% from the measured ones, and within 25% four times in five, though small ones can be far off."}, "notes": ["The gradients are for atoms at rest. Vzz is the tensor's principal value of largest size. A coupling is the size of eQVzz/h, for the isotope's tabulated quadrupole moment Q (Stone, IAEA, INDC(NDS)-0833, 2021). A site's number counts its element's sites in the structure's order.", "The remaining notes are on the crystal's structure and ground state.", "The gap in r²SCAN is typically 20 to 30% too narrow, by our tests."], "caution": "Some of these results are doubtful; see the notes after them.", "values": {"sites": {"Ca": {"Vzz_1e21_V_per_m2": -3.19, "asymmetry": 0.43, "isotope": "43Ca", "quadrupole_coupling_size_MHz": 3.15, "highest_NQR_line_MHz": 0.662}, "La": {"Vzz_1e21_V_per_m2": -9.99, "asymmetry": 0.42, "isotope": "139La", "quadrupole_coupling_size_MHz": 49.7, "highest_NQR_line_MHz": 10.5}, "B1": {"Vzz_1e21_V_per_m2": 2.66, "asymmetry": 0.08, "Vzz_axis": "at 88° to its shortest bond (to O)", "isotope": "11B", "quadrupole_coupling_size_MHz": 2.61, "highest_NQR_line_MHz": 1.3}, "B2": {"Vzz_1e21_V_per_m2": 0.42, "asymmetry": 0.78, "Vzz_axis": "towards a neighbouring O", "isotope": "11B", "quadrupole_coupling_size_MHz": 0.409, "highest_NQR_line_MHz": 0.224}, "B3": {"Vzz_1e21_V_per_m2": 0.39, "asymmetry": 0.24, "Vzz_axis": "at 79° to its shortest bond (to O)", "isotope": "11B", "quadrupole_coupling_size_MHz": 0.381, "highest_NQR_line_MHz": 0.192}, "B4": {"Vzz_1e21_V_per_m2": 0.71, "asymmetry": 0.19, "Vzz_axis": "towards a neighbouring O", "isotope": "11B", "quadrupole_coupling_size_MHz": 0.696, "highest_NQR_line_MHz": 0.35}, "B5": {"Vzz_1e21_V_per_m2": 2.48, "asymmetry": 0.42, "Vzz_axis": "at 90° to its shortest bond (to O)", "isotope": "11B", "quadrupole_coupling_size_MHz": 2.43, "highest_NQR_line_MHz": 1.25}, "O1": {"Vzz_1e21_V_per_m2": 9.63, "asymmetry": 0.41, "isotope": "17O", "quadrupole_coupling_size_MHz": 5.96, "highest_NQR_line_MHz": 1.74}, "O2": {"Vzz_1e21_V_per_m2": 8.34, "asymmetry": 0.68, "isotope": "17O", "quadrupole_coupling_size_MHz": 5.16, "highest_NQR_line_MHz": 1.44}, "O3": {"Vzz_1e21_V_per_m2": 8.49, "asymmetry": 0.85, "isotope": "17O", "quadrupole_coupling_size_MHz": 5.25, "highest_NQR_line_MHz": 1.42}, "O4": {"Vzz_1e21_V_per_m2": 7.51, "asymmetry": 0.47, "isotope": "17O", "quadrupole_coupling_size_MHz": 4.65, "highest_NQR_line_MHz": 1.34}, "O5": {"Vzz_1e21_V_per_m2": 7.17, "asymmetry": 0.39, "isotope": "17O", "quadrupole_coupling_size_MHz": 4.44, "highest_NQR_line_MHz": 1.29}, "O6": {"Vzz_1e21_V_per_m2": 8.36, "asymmetry": 0.19, "isotope": "17O", "quadrupole_coupling_size_MHz": 5.18, "highest_NQR_line_MHz": 1.54}, "O7": {"Vzz_1e21_V_per_m2": 8.4, "asymmetry": 0.4, "isotope": "17O", "quadrupole_coupling_size_MHz": 5.2, "highest_NQR_line_MHz": 1.52}, "O8": {"Vzz_1e21_V_per_m2": 8.03, "asymmetry": 0.78, "isotope": "17O", "quadrupole_coupling_size_MHz": 4.97, "highest_NQR_line_MHz": 1.36}, "O9": {"Vzz_1e21_V_per_m2": 5.15, "asymmetry": 0.83, "isotope": "17O", "quadrupole_coupling_size_MHz": 3.19, "highest_NQR_line_MHz": 0.867}, "O10": {"Vzz_1e21_V_per_m2": -8.66, "asymmetry": 0.84, "isotope": "17O", "quadrupole_coupling_size_MHz": 5.36, "highest_NQR_line_MHz": 1.46}}}, "structure": {"cell": {"a": 11.047, "b": 6.572, "c": 9.117, "beta": 91.44}, "sites": [["Ca", "2a", 0, -0.0036, 0], ["La", "4c", 0.1626, 0.184, 0.6417], ["B", "4c", 0.0383, 0.5083, 0.3383], ["B", "4c", 0.0663, 0.877, 0.3735], ["B", "4c", 0.1152, 0.7452, 0.7705], ["B", "4c", 0.1726, 0.1973, 0.2916], ["B", "4c", 0.2324, 0.2059, 0.0284], ["O", "2b", 0, 0.9502, 0.5], ["O", "4c", 0.0164, 0.8937, 0.7539], ["O", "4c", 0.0707, 0.3087, 0.3659], ["O", "4c", 0.0728, 0.5389, 0.723], ["O", "4c", 0.1104, 0.6628, 0.3871], ["O", "4c", 0.1451, 0.1837, 0.1354], ["O", "4c", 0.1488, 0.7397, 0.9273], ["O", "4c", 0.1772, 0.997, 0.363], ["O", "4c", 0.1944, 0.1854, 0.8885], ["O", "4c", 0.2165, 0.8092, 0.6809]], "relaxed_in": "r²SCAN", "starting_structure": "a measured one from the Crystallography Open Database"}, "ground_state": {"method": "r²SCAN", "program": "dft", "energy_above_hull_meV_per_atom": 0, "magnetic_order": "none"}, "notes_on_the_results": {"notes": ["By Löwdin's projections, B1's p orbital along the axis of Vzz holds 0.51 electrons, and the two across it 0.63 each on average; B4's p orbital along the axis of Vzz holds 0.56 electrons, and the two across it 0.60 each on average; B5's p orbital along the axis of Vzz holds 0.53 electrons, and the two across it 0.62 each on average. These counts move charge from anions to cations, so they compare only between sites with like neighbours, and to about 0.03 electron. So small an imbalance says little about the gradient.", "Where the asymmetry is near 1, Vzz's sign and axis say little."]}, "run_times": {"this_property": ["r²SCAN single point with electric field gradients (32 atoms, 120 k-points): 24 s on 16 vCPUs (AMD EPYC).", "r²SCAN single point (32 atoms, 120 k-points): 23 s on 16 vCPUs (AMD EPYC).", "Together these used 13 vCPU-minutes."]}}